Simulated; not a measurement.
{"formula": "Sc2Pt", "space_group": "P-62m", "property": "electric field gradients and quadrupole couplings", "method": {"name": "r²SCAN", "program": "dft", "known_error": "These runs use's own PAW data, which differ from the ground state's."}, "notes": ["The gradients are for atoms at rest. Vzz is the tensor's principal value of largest size. A coupling is the size of eQVzz/h, for the isotope's tabulated quadrupole moment Q (Stone, IAEA, INDC(NDS)-0833, 2021). A site's number counts its element's sites in the structure's order.", "Spin–orbit coupling is left out, which can move the gradients at and beside Pt. In our tests it moved some heavy elements' by next to nothing, and Bi's in Bi₂Se₃ by over half."], "caution": "Some of these results are doubtful; see the notes after them.", "values": {"sites": {"Sc1": {"Vzz_1e21_V_per_m2": 1.17, "asymmetry": 0.47, "isotope": "45Sc", "quadrupole_coupling_size_MHz": 6.24, "highest_NQR_line_MHz": 1.31}, "Sc2": {"Vzz_1e21_V_per_m2": 1.45, "asymmetry": 0.61, "isotope": "45Sc", "quadrupole_coupling_size_MHz": 7.72, "highest_NQR_line_MHz": 1.59}, "Pt1": {"Vzz_1e21_V_per_m2": -12.6, "asymmetry": 0.0, "Vzz_axis": "along c"}, "Pt2": {"Vzz_1e21_V_per_m2": -34.1, "asymmetry": 0.0, "Vzz_axis": "along c"}}}, "structure": {"cell": {"a": 6.894, "c": 4.468}, "sites": [["Sc", "3f", 0.4134, 0, 0], ["Sc", "3g", 0.7425, 0, 0.5], ["Pt", "1a", 0, 0, 0], ["Pt", "2d", "1/3", "2/3", 0.5]], "relaxed_in": "r²SCAN", "starting_structure": "a calculated one from the Alexandria database"}, "ground_state": {"method": "r²SCAN", "program": "dft", "energy_above_hull_meV_per_atom": 55, "magnetic_order": "none"}, "notes_on_the_results": {"notes": ["By Löwdin's projections in the DFT code, Pt1's d orbitals hold 8.95 electrons, and dxy + dx²−y² − (dxz + dyz)/2 − dz² is +0.04, with z along the axis of Vzz; Pt2's d orbitals hold 8.99 electrons, and dxy + dx²−y² − (dxz + dyz)/2 − dz² is 0.00, with z along the axis of Vzz. These counts move charge from anions to cations, so they compare only between sites with like neighbours, and to about 0.03 electron. A positive imbalance makes Vzz more positive, but uneven p orbitals, which aren't counted, often outweigh it.", "The gradient at Pt1 and Pt2 is what is left of large parts that cancel.", "At Sc1 and Sc2, a coarser mesh of k-points may change the gradient by up to a quarter, or by 0.04 × 10²¹ V/m² where it is small.", "We haven't compared a gradient at Pt1 and Pt2 with measurement, so the known error doesn't cover it.", "The remaining notes are on the crystal's structure and ground state.", "The crystal lies 55 meV per atom above another structure of this formula, a measured one (COD 2106085) in space group Pnma."]}, "run_times": {"this_property": ["r²SCAN single point with electric field gradients (9 atoms, 2,592 k-points): 2.3 min on 4 vCPUs (Intel Xeon).", "r²SCAN single point with electric field gradients on a coarser k-mesh as a check (9 atoms, 1,134 k-points): 82 s on 4 vCPUs (Intel Xeon).", "r²SCAN single point (9 atoms, 539 k-points): 21 s on 4 vCPUs (Intel Xeon).", "Together these used 16 vCPU-minutes."]}}